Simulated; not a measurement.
{"formula": "NiIrSb", "space_group": "P4/nmm", "property": "Mössbauer parameters", "of": {"nucleus": "121Sb"}, "method": {"name": "r²SCAN", "program": "dft", "known_error": "In our tests its isomer shifts missed 16 measured ones by 0.5 mm/s on average, and its quadrupole couplings missed 83 measured ones of various elements, three of them Sb's, by 10% in the median."}, "notes": ["The parameters are for atoms at rest. Velocities are for the γ ray of 37.13 keV. The coupling is eQVzz, for the ground level's tabulated quadrupole moment Q of −543 mb (Stone, IAEA, INDC(NDS)-0833, 2021).", "The isomer shift is against InSb, from the density at the nucleus by a straight line that is fitted to the measured shifts of 16 sites. In our tests that line put InSb itself at +0.47 mm/s, and not at zero. How well it ranks similar crystals hasn't been tested.", "Spin–orbit coupling is left out, which can move the gradients at and beside Ir and Sb. In our tests it moved some heavy elements' by next to nothing, and Bi's in Bi₂Se₃ by over half."], "values": {"sites": {"Sb": {"isomer_shift_mm_per_s": 3.43, "quadrupole_coupling_mm_per_s": 3.56, "Vzz_1e21_V_per_m2": -8.12, "asymmetry": 0, "Vzz_axis": "along c (towards a neighbouring Ir)"}}}, "structure": {"origin_choice": 2, "cell": {"a": 3.801, "c": 6.417}, "sites": [["Ni", "2a", 0.75, 0.25, 0], ["Ir", "2c", 0.25, 0.25, 0.3446], ["Sb", "2c", 0.25, 0.25, 0.7426]], "relaxed_in": "r²SCAN", "starting_structure": "a guess, made by putting other elements into a known structure and scaling its cell"}, "ground_state": {"method": "r²SCAN", "program": "dft", "energy_above_hull_meV_per_atom": 258, "magnetic_order": "none"}, "notes_on_the_results": {"notes": ["By Löwdin's projections, Sb's valence shell holds 1.53 s and 3.47 p electrons, of which the p orbital along the axis of Vzz holds 1.19 electrons, and the two across it 1.14 each on average. These counts move charge from anions to cations, so they compare only between sites with like neighbours, and to about 0.03 electron. In our tests an imbalance of under 0.2 electron followed the gradient poorly. In a few test crystals an s electron was worth about −19 mm/s of shift, and a p electron +1."]}, "run_times": {"this_property": ["r²SCAN single point with electric field gradients (6 atoms, 4,050 k-points): 12 s on 16 vCPUs (AMD EPYC).", "r²SCAN single point with electric field gradients (6 atoms, 1,960 k-points): 23 s on 4 vCPUs (AMD EPYC).", "r²SCAN single point (6 atoms, 968 k-points): 19 s on 4 vCPUs (AMD EPYC).", "Together these used 6.0 vCPU-minutes."]}}